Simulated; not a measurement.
{"formula": "TiSn2V3(PO4)6", "space_group": "P1", "property": "Bader charges", "method": {"name": "r²SCAN+U (U = 1.4 eV on Ti and 1 eV on V), with Bader's analysis of the density", "program": "our DFT code", "known_error": "In our tests on over 100 crystals, our DFT code's and VASP's mean charges of an element differed by 0.01 e in the median, and by about 0.3 e at most, in perchlorates, where our DFT code's match a calculation with all the electrons."}, "notes": ["Sites are numbered by element in the order of the structure's list, and are given only where an element's atoms differ by 0.05 e or more.", "A Bader charge is not an oxidation state: in a salt it's usually smaller, and in an alloy it also counts how the atoms share the space.", "Our own script averages the atoms' charges, and gives any maximum of the density on a bond between two like atoms of a non-metal or metalloid to those atoms.", "The values leave out spin–orbit coupling.", "The remaining notes are on the crystal's structure and ground state.", "In our tests on oxides, the gap in r²SCAN with a U missed measured ones by 0.5 eV on average, and was about as often too wide as too narrow.", "r²SCAN+U can choose the wrong magnetic order, or give one to a crystal that really has none.", "With a U, an order of the d orbitals can distort a crystal far more than it really does."], "caution": "The crystal's structure or ground state is in some doubt; see the notes after the results.", "values": {"mean_charges_e": {"Ti": 2.53, "Sn": 1.54, "V": 2.17, "P": 3.9, "O": -1.48}, "charges_of_unlike_sites_e": {"V1": 2.08, "V2": 2.35, "V3": 2.08, "O1": -1.5, "O2": -1.49, "O3": -1.48, "O4": -1.5, "O5": -1.47, "O6": -1.48, "O7": -1.49, "O8": -1.47, "O9": -1.44, "O10": -1.48, "O11": -1.46, "O12": -1.5, "O13": -1.5, "O14": -1.5, "O15": -1.48, "O16": -1.48, "O17": -1.4, "O18": -1.48, "O19": -1.5, "O20": -1.47, "O21": -1.49, "O22": -1.5, "O23": -1.47, "O24": -1.49}, "mean_basin_volumes_Å3": {"Ti": 6.8, "Sn": 24.7, "V": 7.6, "P": 2.8, "O": 15.5}}, "structure": {"cell": {"a": 8.348, "b": 8.365, "c": 9.163, "alpha": 62.86, "beta": 63.15, "gamma": 60.1}, "sites": [["Ti", "1a", 0, 0, 0], ["Sn", "1a", 0.3193, 0.3306, 0.0191], ["Sn", "1a", 0.8261, 0.8325, 0.5094], ["V", "1a", 0.1976, 0.1996, 0.4108], ["V", "1a", 0.5018, 0.5005, 0.4988], ["V", "1a", 0.7006, 0.7039, 0.903], ["P", "1a", 0.1046, 0.8174, 0.6929], ["P", "1a", 0.321, 0.6034, 0.1952], ["P", "1a", 0.3877, 0.11, 0.6897], ["P", "1a", 0.6026, 0.8877, 0.1908], ["P", "1a", 0.8166, 0.3907, 0.6905], ["P", "1a", 0.8809, 0.3215, 0.1951], ["O", "1a", 0.0009, 0.3804, 0.5429], ["O", "1a", 0.0646, 0.2794, 0.2341], ["O", "1a", 0.0765, 0.836, 0.8625], ["O", "1a", 0.0804, 0.0076, 0.549], ["O", "1a", 0.1494, 0.7872, 0.1527], ["O", "1a", 0.2224, 0.0769, 0.8509], ["O", "1a", 0.2777, 0.4265, 0.2284], ["O", "1a", 0.2998, 0.6618, 0.6446], ["O", "1a", 0.3419, 0.5899, 0.3592], ["O", "1a", 0.3775, 0.099, 0.5319], ["O", "1a", 0.3922, 0.3039, 0.6554], ["O", "1a", 0.4208, 0.0697, 0.2252], ["O", "1a", 0.5009, 0.5951, 0.0443], ["O", "1a", 0.5816, 0.9442, 0.7173], ["O", "1a", 0.5967, 0.7119, 0.3468], ["O", "1a", 0.6013, 0.8777, 0.0288], ["O", "1a", 0.6578, 0.4063, 0.6356], ["O", "1a", 0.7077, 0.3332, 0.355], ["O", "1a", 0.7495, 0.5839, 0.7246], ["O", "1a", 0.7827, 0.9233, 0.1512], ["O", "1a", 0.8375, 0.222, 0.8533], ["O", "1a", 0.8684, 0.5027, 0.0422], ["O", "1a", 0.9219, 0.1523, 0.1427], ["O", "1a", 0.9408, 0.758, 0.7182]], "relaxed_in": "r²SCAN+U (U = 1.4 eV on Ti and 1 eV on V)", "starting_structure": "a calculated one from the Materials Project"}, "ground_state": {"method": "r²SCAN+U", "program": "our DFT code", "energy_above_hull_meV_per_atom": 30, "magnetic_order": "ferromagnetic"}, "notes_on_the_results": {"notes": ["The remaining notes are on the crystal's structure and ground state.", "The crystal's relaxation began in space group R3 with 36 atoms in the primitive cell, and didn't keep that symmetry."]}, "run_times": {"this_property": ["Our DFT code, r²SCAN+U single point with Bader charges (36 atoms, 80 k-points, spin-polarised): 2.6 min on 16 vCPUs (AMD EPYC)."]}}